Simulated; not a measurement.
{"formula": "Ca6Zn5Al", "space_group": "Cmmm", "property": "optical response and colour of a metal", "method": {"name": "r²SCAN", "program": "dft", "known_error": "In our tests on 21 metals, its reflectance near 633 nm missed the measured one by 4 percentage points in the median, but by 19 to 28 in copper, TiN and AuAl₂, and in an earlier test by 38 in VN."}, "notes": ["The spectrum is that of independent particles, without local fields or spin–orbit coupling. The free electrons' damping isn't calculated, but taken as 0.1 eV. The transitions between bands are smeared by 0.1 eV, and their lifetimes, which would smooth peaks and dips, are left out.", "A reflectance is a flat surface's at normal incidence, and the colour is that of its mirror reflection in daylight. They and ε are means over polarisations. The film is free-standing and has that mean ε, and the sunlight is AM1.5G. The sphere is far smaller than the wavelength, and a value for a range is a mean over photon energy. The dip is the lowest clear local minimum from 390 to 750 nm, and its place is only rough.", "The lowest plasmon is taken as the first energy at which ε₁ rises through zero with an ε₂ under 2, or under 5 if that zero is sharp. The strongest peak of energy loss can lie far higher. Over 8 eV ε₁ often grazes zero, so the plasmon can be many eV wide, and another zero could have counted. Its energy hasn't been tested against measurement."], "values": {"unscreened_plasma_energy_of_free_electrons_eV": 4.73, "least_unscreened_plasma_energy_over_polarisations_eV": 4.48, "polarisation_of_plasmon_and_onset": "along c", "lowest_plasmon_eV": 11.6, "interband_onset_eV": null, "reflectance_percent": {"450 nm": 60, "550 nm": 56, "633 nm": 45, "650 nm": 45}, "permittivity_at_633_nm": {"ε1": -1.1, "ε2": 10}, "dip_in_reflectance": {"wavelength_nm": 650, "reflectance_percent": 45}, "interband_ε2": {"0.5 eV": 71, "0.75 eV": 23, "1 eV": 11, "1.25 eV": 6.9, "1.5 eV": 5.4, "2 eV": 11, "3 eV": 6.2, "5 eV": 4.0}, "plasmonic_quality_−ε1/ε2_at_633_nm": 0.11, "colour_CIELAB": {"L*": 78, "a*": -5, "b*": -5, "C*": 7}, "sunlight_absorbed_by_an_opaque_piece_percent": 31, "daylight_through_a_10_nm_film_percent": 34, "width_of_hyperbolic_range_eV": 0.0, "absorption_of_a_small_sphere_in_water_um2_per_um3": {"400 to 700 nm": 29, "700 to 1350 nm": 7.9}, "mean_interband_ε2_from_800_to_2500_nm": 18}, "structure": {"cell": {"a": 5.145, "b": 15.514, "c": 7.413}, "sites": [["Ca", "4k", 0, 0, 0.2433], ["Ca", "8n", 0, 0.3316, 0.2482], ["Zn", "2b", 0.5, 0, 0], ["Zn", "4i", 0, 0.1675, 0], ["Zn", "4j", 0, 0.1584, 0.5], ["Al", "2c", 0.5, 0, 0.5]], "relaxed_in": "r²SCAN", "starting_structure": "a calculated one from the Alexandria database"}, "ground_state": {"method": "r²SCAN", "program": "dft", "energy_above_hull_meV_per_atom": 33, "magnetic_order": "none"}, "notes_on_the_results": {"notes": ["The free electrons' plasma energy is 4.73 eV (4.5 along a, 4.6 along b and 5.1 along c). The plasmon is given for light polarised along c, where the crystal conducts best. With the transitions between bands, the lowest plasmon lies at 11.60 eV, where that polarisation's ε₁ rises through zero and ε₂, with the free electrons' part, is 0.23.", "Up to 8 eV, the mean ε₂ of the transitions between bands has local peaks of 13 at 2.2 eV and 2.8 at 7.5 eV. For light polarised along c, the ε₂ of the transitions between bands is already over 1 at 0.3 eV, the lowest energy that is looked at, so no onset is given. A clear window, in which it stays under 1 just above the plasmon, is looked for only where the plasmon lies under 5 eV.", "At 633 nm, depending on the polarisation, it reflects 47% along a, 45% along b and 42% along c, a contrast of 5 points.", "Between 0.5 and 5 eV, a small sphere of it in water absorbs with its most prominent peak at 1.77 eV, where its cross-section for each volume is 27 μm² per μm³ and ε is −4.1 + 6.6i for the polarisation that absorbs most. By 5 eV that cross-section has risen further, to 131. The sphere's plasmon needs ε₁ near −3.5 and a small ε₂."]}, "run_times": {"this_property": ["r²SCAN single point with independent-particle optics (12 atoms, 192 k-points, 96-point k-mesh for the optics, 175 bands, k·p interpolation between the k-points): 2.3 min on 4 vCPUs (AMD EPYC)."]}}